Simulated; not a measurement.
{"formula": "Y8AgIn3", "space_group": "P6_3mc", "property": "relaxed structure and formation energy", "method": {"name": "r²SCAN", "program": "dft", "known_error": "On alloys and other crystals with few anions or none in our tests, it missed measured formation enthalpies by 0.05 eV per atom and volumes by 1.5% on average. Its competing phases and elements may have used any of our builds. Put on one zero, their energies agreed within 0.13 meV per atom in nine of ten, but about one magnetic run in fifty ended in another state."}, "notes": ["A learned potential took the relaxation's first steps, and DFT finished it. No distortion of lower symmetry was looked for, except any that an order of spins or orbitals brings, so the crystal may be unstable against one.", "The hull is built from a list of measured and predicted phases of these elements, in the same method. Most of those were relaxed by a learned potential and then loosely by DFT, which in a few left the potential's cell as it was.", "In our tests the cohesive energies of 22 transition metals missed by 0.4 eV per atom on average, and a compound carries its elements' errors in proportion.", "The states at the Fermi level are averaged over about 0.1 eV.", "A label such as Y1 counts that element's sites, in the structure's order.", "The formation energy is relative to hcp Y (ferromagnetic in r²SCAN, unlike the real metal; the moments lower that metal by about 40 meV per Y atom), fcc Ag and tetragonal In.", "Our list of phases has no other structure of this formula, so none was compared.", "r²SCAN can give a metal moments that are too large, or that the real one lacks, and can choose the wrong order."], "structure": {"cell": {"a": 10.662, "c": 6.889}, "sites": [["Y", "2a", 0, 0, 0], ["Y", "2b", "1/3", "2/3", 0.1297], ["Y", "6c", 0.171, 0.829, 0.7635], ["Y", "6c", 0.4769, 0.5231, 0.4793], ["Ag", "2b", "1/3", "2/3", 0.7135], ["In", "6c", 0.1656, 0.8344, 0.2431]], "relaxed_in": "r²SCAN", "before_relaxation": {"source": "a guess, made by putting other elements into another crystal's structure, and relaxing or resizing it with learned potentials", "space_group": "P6_3mc", "cell": {"a": 10.642, "c": 6.845}, "sites": [["Y", "2a", 0, 0, 0], ["Y", "2b", "1/3", "2/3", 0.1296], ["Y", "6c", 0.1707, 0.8293, 0.7658], ["Y", "6c", 0.4767, 0.5233, 0.4803], ["Ag", "2b", "1/3", "2/3", 0.7114], ["In", "6c", 0.1655, 0.8345, 0.2455]]}}, "values": {"formation_energy_eV_per_atom": -0.427, "energy_above_hull_meV_per_atom": 0, "cohesive_energy_eV_per_atom": 4.01, "band_gap_eV": 0.0, "states_at_fermi_level_per_eV_per_atom": 0.76, "unenhanced_sommerfeld_coefficient_mJ_per_K2_per_mol_of_atoms": 1.79, "density_g_per_cm3": 5.7, "volume_Å3_per_atom": 28.26, "magnetic_order": "antiferromagnetic", "kind_of_order_is_decided_in_this_method": true, "net_moment_μB_per_formula_unit": 0.0, "dimensions_of_bonding": 3, "is_polar": true, "nearest_neighbours_Å": {"Y–Ag": 2.87, "Y–In": 3.11, "Y–Y": 3.44}, "neighbours": {"Y1": "8 Y (2 at 3.44, 3 at 3.55 and 3 at 3.64 Å) and 6 In (3 at 3.49 and 3 at 3.53 Å)", "Y2": "1 Ag at 2.87 Å, 3 In at 3.20 Å and 6 Y (3 at 3.58 and 3 at 3.65 Å)", "Y3": "1 Ag at 3.02 Å, 4 In (2 at 3.11, 1 at 3.31 and 1 at 3.59 Å) and 6 Y at 3.45 to 3.64 Å", "Y4": "1 Ag at 3.10 Å, 4 In (2 at 3.33 and 2 at 3.78 Å) and 8 Y at 3.45 to 3.65 Å", "Ag": "7 Y (1 at 2.87, 3 at 3.02 and 3 at 3.10 Å)", "In": "11 Y at 3.11 to 3.78 Å"}, "lowest_mixture_of_other_formulas": [{"formula": "Y2In", "space_group": "P6_3/mmc", "share_of_atoms": 0.75, "formation_energy_eV_per_atom": -0.495, "structure_is_from": "the Materials Project"}, {"formula": "Y2Ag", "space_group": "Pnma", "share_of_atoms": 0.25, "formation_energy_eV_per_atom": -0.221, "structure_is_by_analogy": true}], "energy_above_that_mixture_meV_per_atom": 0}, "notes_on_the_results": {"notes": ["The relaxed crystal is itself among the listed phases, one built by analogy with a form of Y₈CoIn₃."]}, "run_times": {"relaxation_and_ground_state": ["The learned potential PET-MAD, first guess at the structure, which DFT may not use (24 atoms): 12 s on 4 vCPUs (AMD EPYC).", "r²SCAN single point, 2 runs (24 atoms): 49 s (96 k-points, light settings) and 2.6 min (36 k-points, spin-polarised) on 4 vCPUs (Intel Xeon).", "r²SCAN single point, 7 runs (spin-polarised): from 40 s (24 atoms, 96 k-points, light settings) to 11 min (48 atoms, 48 k-points, light settings) on 16 vCPUs (Intel Xeon), summing to 29 min.", "r²SCAN relaxation (24 atoms, 96 k-points, spin-polarised, 5 steps): 1.9 min on 16 vCPUs (Intel Xeon).", "r²SCAN single point, 2 runs (spin-polarised, light settings): 3.1 min (24 atoms, 96 k-points) and 18 min (48 atoms, 48 k-points) on 16 vCPUs (Intel Xeon).", "r²SCAN single point with band energies (48 atoms, 126 k-points, bands at 67 k-points, spin-polarised): 8.6 min on 16 vCPUs (Intel Xeon).", "Together these used 17 vCPU-hours."]}}